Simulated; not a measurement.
{"formula": "CsHg2AlS4", "space_group": "I222", "property": "effective masses", "method": {"name": "r²SCAN+rVV10 without spin–orbit coupling or phonons, as the bare bands' conductivity masses, averaged over each edge's carriers at 300 K", "program": "The DFT code and BoltzTraP2 26.3.1", "known_error": "In our tests against HSE06 with spin–orbit coupling, r²SCAN's mean masses were 8% off for the electrons of 12 semiconductors and 13% off for the holes of nine, which were mostly too light."}, "notes": ["A carrier's mass is the harmonic mean over directions.", "The distance to the next band is the least at one k-point, among the states within 0.1 eV of the edge.", "Coordinates of k are in the reciprocal axes of the conventional cell.", "The remaining notes are on the crystal's structure and ground state.", "The gap in r²SCAN+rVV10 is typically 20 to 30% too narrow, by our tests."], "values": {"electron_mass_mₑ": 0.33, "electron_masses_by_direction_mₑ": {"along a": 0.24, "along b": 0.35, "along c": 0.5}, "electron_density_of_states_mass_mₑ": 0.34, "effective_density_of_conduction_states_at_300_K_per_cm3": 4.9e+18, "conduction_bottom_at": "Γ", "distance_to_the_next_conduction_band_eV": 2.27, "hole_mass_mₑ": 2.9, "hole_masses_by_direction_mₑ": {"along b": 1.8, "along a": 2.8, "along c": 7.1}, "hole_density_of_states_mass_mₑ": 3.1, "effective_density_of_valence_states_at_300_K_per_cm3": 1.4e+20, "valence_top_at": "zone-boundary point k = (0, 0, 1)", "distance_to_the_next_valence_band_eV": 0.14}, "structure": {"cell": {"a": 6.38, "b": 7.925, "c": 8.831}, "sites": [["Cs", "2a", 0, 0, 0], ["Hg", "4j", 0, 0.5, 0.1758], ["Al", "2c", 0, 0, 0.5], ["S", "8k", 0.1981, 0.1702, 0.3507]], "relaxed_in": "r²SCAN+rVV10", "starting_structure": "a calculated one from the Alexandria database"}, "ground_state": {"method": "r²SCAN+rVV10", "program": "dft", "energy_above_hull_meV_per_atom": 33, "magnetic_order": "none"}, "run_times": {"this_property": ["r²SCAN+rVV10 single point with band energies (8 atoms, 45 k-points, bands at 51 k-points): 15 s on 4 vCPUs (Intel Xeon).", "r²SCAN+rVV10 single point with band energies, 5 runs (8 atoms, 45 k-points): from 9 s (bands at 129 k-points) to 34 s (bands at 320 k-points) on 16 vCPUs (Intel Xeon), summing to 80 s.", "BoltzTraP2, band interpolation and Boltzmann transport (8 atoms, 4 bands, 537 irreducible k-points): 16 s on 4 vCPUs (AMD EPYC).", "Together these used 23 vCPU-minutes."]}}